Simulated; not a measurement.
{"formula": "GaSb", "crystal": "GaSb", "space_group": "F-43m", "property": "how much a point defect lowers the lattice thermal conductivity", "of": {"defect": "Fe on Ga's site", "site": "4a (0, 0, 0)", "charge": -1, "unpaired_electrons": 4, "guest's_distance_from_that_site_in_r²SCAN_Å": 0.01, "masses_amu": {"Fe": 55.8, "Ga": 69.7}, "1e20_per_cm3_as_percent_of_the_atoms": 0.29}, "series": ["Defects on Ga's site in GaSb, at a charge of −1, as scatterers of heat", "Fe on Ga's site in GaSb, at each charge, as a scatterer of heat", "Fe on Ga's site in different crystals, at a charge of −1, as a scatterer of heat"], "method": {"programs": "VASP 6.6.1 for the forces, phono3py 4.13 for three-phonon scattering and the Boltzmann equation, FourPhonon 1.3 for four-phonon scattering, and our own scripts for the sum over the three lowest branches, isotope scattering (by Tamura's formula), relaxations, force constants and T-matrix", "steps": ["The defect's spin and starting structure were taken from a separate search of ours in VASP, among several structures. By that search's energies in r²SCAN+rVV10, set against HSE06's band edges, this is its stable charge for Fermi levels from 0.31 to 0.88 eV above the valence-band top, in a gap of 0.88 eV.", "It was relaxed in r²SCAN in supercells of 64 and 216 sites, and from r²SCAN's structure in HSE06 and in PBEsol in 64, each at that method's own lattice constants, in a uniform background charge, with its spin held. Since one k-point can distort a defect in the small supercell, r²SCAN relaxed it there with 4 symmetric ones, and the force that one alone then leaves was taken out of the other two methods' relaxations. Its distances and stretching constants are given for the large supercell in r²SCAN, and for the small one in the other two.", "In each of those, force constants were calculated for the guest and its first neighbours, and for any far-moved or spin-bearing atoms and their neighbours, by moves of ±0.02 Å, with symmetry used for equivalent atoms. In r²SCAN's small supercell that was done for the nearest 17 atoms, out to about the second neighbours, and every method takes the outer ones' part from there. HSE06 and PBEsol take the change from the small supercell to the large one from r²SCAN. Further out, to about 12 Å, the change in the force constants comes from the defect's strain and the pure crystal's third-order constants.", "Each phonon's rate of scattering is the T-matrix's, which holds to all orders for one defect in an endless crystal (after Mingo and others, 2010). It's averaged over the defect's orientations, multiplied by the concentration, and added to the phonon's other rates. A rate that is given for a frequency is a weighted mean over the phonons within about 12% of it, each scaled to it as the fourth power (or within about 20% and as the square, for the pure crystal's). So near a sharp resonance it can be far from the rate at that very frequency. Mass and bonds interfere, so their separate parts don't add up to the whole. A resonance here is a frequency at which one scattering channel's phase shift rises through an odd multiple of π/2, where that channel scatters as strongly as it can. It may be sharp or very broad, and is counted only if the shift goes on by at least 0.1π before it falls back. The shifts are found with the crystal's spectrum smoothed over about 0.2% of its highest frequency, so a resonance that needs a sharper feature of that spectrum, such as a flat band's edge, isn't counted. In 200 tests on coarser grids of frequencies and wavevectors, 96% gave the same result within 3%. In the others the lowest resonance moved by up to 60%, or was found on only one grid.", "The pure crystal was relaxed in each method, at 0 K and with no thermal expansion. HSE06's was relaxed in r²SCAN with the hybrid's change in the forces and stress added, as found in a supercell of 64 atoms.", "Its harmonic force constants come from moving each atom by ±0.02 Å, in r²SCAN in a supercell of 216 atoms. HSE06's and PBEsol's are those, plus the method's own difference from r²SCAN in 64 atoms. Each supercell has one k-point, away from Γ, and a cutoff of 420 eV. The host's Ga has its d shell in the PAW core. The dipoles' long-range part has VASP's Born charges in PBEsol, and the electronic permittivity in r²SCAN from our DFT code. It's multiplied by 1.07 in HSE06 and 0.92 in PBEsol, as fitted to their distant force constants.", "Its third- and fourth-order constants were fitted to the forces in small, randomly shaken supercells, in r²SCAN and in PBEsol. HSE06 has no fit of its own. It takes r²SCAN's, with the third order multiplied by 1.07, the ratio of the two methods' cubic forces in one shaken supercell.", "The conductivity is the lattice's alone, with three-phonon, four-phonon and natural isotope scattering, and is a mean over directions unless one is named. Relaxation times were summed over a mesh of 29,791 wavevectors, except in the three lowest branches, which our own script summed over 6,000 distinct ones that crowd towards Γ. There the three- and four-phonon rates are interpolated, with the three-phonon ones near Γ calculated on meshes two and four times as fine. For longer waves than were calculated, both are taken to fall as the square of the frequency. What the full solution of the Boltzmann equation adds to the relaxation times' result was taken from a mesh of 9,261 wavevectors, and the tunnelling between branches was added."], "known_error": "This method missed our pass mark against measurements at 300 K. For 11 impurities that give few free carriers, r²SCAN's added thermal resistivity is typically off by a factor of 1.6, either way, where the mark was 1.5. The worst three are off by 2.5 to 3, and the conductivity itself typically by 22%. Of 21 pairs of their samples that differ clearly, 15 are in the right order. A twelfth impurity gave no result. It's much worse for dopants that give free carriers. For five in Si, 3C-SiC and GaN, the measured added resistivity is typically four times r²SCAN's, and can be far more, probably because the carriers' own scattering is left out. So these values aren't those of a crystal with that many free carriers. The change in the force constants is cut off beyond the nearest atoms, in every method alike. Against r²SCAN's own forces for a frozen sound wave, on ten dopants, that put the bonds' part of the scattering off by about 10% in the middle of the acoustic band, and by a typical factor of 1.5 (2.7 at worst) at the lowest frequencies tested, either way. Against published calculations of 12 defects, r²SCAN's added resistivity is within 40% for nine. For three shallow dopants it's about two to four times smaller than theirs, which we haven't explained."}, "results": {"r²SCAN": {"mean_conductivity_at_300_K_without_free_carriers_W_per_m_K": {"pure": 36.0, "1e17 per cm³": 35.9, "1e18 per cm³": 35.7, "1e19 per cm³": 33.5, "1e20 per cm³": 23.8, "1e21 per cm³": 10.6}, "defects_per_cm3_that_lower_it_by": {"a tenth": 1.6e+19, "half": 2.6e+20}, "with_1e20_defects_per_cm3": {"fall_at_300_K_percent": 34, "added_thermal_resistivity_at_300_K_m_K_per_kW": 14, "conductivity_at_300_K_with_part_of_the_scattering_W_per_m_K": {"the change of mass alone": 35.5, "the change of the bonds alone": 23.7}, "other_conductivities_W_per_m_K": {"at 200 K": {"pure": 58.8, "with_defects": 33.6}, "at 400 K": {"pure": 25.2, "with_defects": 18.3}, "at 600 K": {"pure": 15.2, "with_defects": 12.3}, "with boundaries that limit free paths to 20 nm, at 300 K": {"pure": 4.6, "with_defects": 3.99}, "with boundaries that limit free paths to 100 nm, at 300 K": {"pure": 11.0, "with_defects": 8.41}, "with boundaries that limit free paths to 1000 nm, at 300 K": {"pure": 23.4, "with_defects": 15.9}}, "below_which_half_of_the_heat_is_carried_by_relaxation_times_at_300_K": {"frequency_THz": {"pure": 1.2}, "free_path_nm": {"pure": 530}}, "mean_scattering_rates_of_phonons_at_300_K_per_ns": {"0.5 THz": {"by_their_mass_alone": 0.00076, "in_the_pure_crystal": 1.8}, "1 THz": {"by_their_mass_alone": 0.017}, "1.5 THz": {"by_their_mass_alone": 0.27, "in_the_pure_crystal": 15}, "2 THz": {"by_their_mass_alone": 1.0, "in_the_pure_crystal": 44}, "3 THz": {"by_their_mass_alone": 0.11, "in_the_pure_crystal": 50}}}, "lowest_resonance": "none up to 3.3 THz, below which over 90% of the pure crystal's heat is carried", "the_guest's_neighbours": [{"to": "4 Sb", "distance_Å": 2.6, "stretching_constant_eV_per_Å2": 5.1}], "Ga's_neighbours_in_the_pure_crystal": [{"to": "4 Sb", "distance_Å": 2.66, "stretching_constant_eV_per_Å2": 5.1}], "principal_stiffnesses_against_moving_that_atom_alone_eV_per_Å2": {"Fe": [7.7, 7.7, 7.7], "Ga in the pure crystal": [7.9, 7.9, 7.9]}}, "PBEsol": {"no_result": "Relaxed in PBEsol, in the small supercell, its highest filled level lies only 0.07 eV below the lowest empty one of that spin. Its vibrations would then mix those levels, which force constants don't describe."}}, "structure": {"host": {"cell_in_Å": {"r²SCAN": {"a": 6.136}, "PBEsol": {"a": 6.127}}, "sites_in_r²SCAN": [["Ga", "4a", 0.0, 0.0, 0.0], ["Sb", "4c", 0.25, 0.25, 0.25]], "starting_structure": "a calculated one from the Materials Project"}, "the_guest's_place_in_r²SCAN_as_fractions_of_the_cell": [0.0, 0.001, 0.0], "nearby_atoms_in_r²SCAN_in_Å_from_the_guest_with_x_along_a_and_y_in_the_plane_of_a_and_b": [["Fe", 0.0, 0.0, 0.0], ["Sb", 1.51, 1.49, 1.51], ["Sb", -1.51, 1.49, -1.51], ["Sb", 1.5, -1.51, -1.5], ["Sb", -1.5, -1.51, 1.5], ["Ga", 3.06, 3.05, 0.03], ["Ga", -0.03, 3.05, -3.06], ["Ga", -3.06, 3.05, -0.03], ["Ga", 0.03, 3.05, 3.06], ["Ga", -3.05, -3.06, 0.03], ["Ga", -0.03, -3.06, 3.05], ["Ga", 3.05, -3.06, -0.03], ["Ga", 0.03, -3.06, -3.05], ["Ga", 3.06, -0.04, -3.06], ["Ga", -3.06, -0.04, 3.06], ["Ga", -3.06, 0.03, -3.06], ["Ga", 3.06, 0.03, 3.06]]}, "notes": {"on all the methods": ["These values are for this defect alone, spread at random, with no clusters or precipitates. The higher concentrations may be far more than the crystal can dissolve.", "A charged defect comes with free carriers or with other defects that balance its charge, and their own scattering is left out, as is any heat that carriers conduct. For a shallow dopant, the free carriers can scatter more than the dopant does.", "The charge's pull on the ions is included only within the supercell. In 16 tests in r²SCAN, carrying it on to 11 Å by Coulomb's law typically raised the added resistivity by about 10% (from −4 to +21%), so it's probably a little low here, unless other charges screen that pull. The rates at the lowest frequencies typically rose by half, and at most nearly threefold, while some others fell. In 56 more tests it moved the lowest resonance by over 10% in about a tenth, and at most by a factor of two.", "Scattering by the defect's spin, or by its hopping between equivalent distortions, is left out.", "In r²SCAN the defect has less symmetry in the small supercell than in the large one. So where HSE06 and PBEsol split neighbours or stiffnesses that are alike in r²SCAN, that's probably their small supercell's doing.", "Spin–orbit coupling is left out.", "In r²SCAN, the added resistivity at 1e20 per cm³ changes by 1.2% without the finest mesh of wavevectors, by relaxation times, and by 4.2% if the second neighbours' own force constants come from the strain alone.", "The pure crystal's band gap closes, or nearly so, at Γ in PBEsol. The supercells' k-points avoid Γ, and have a gap.", "The pure crystal's own force constants and scattering rates were calculated once beforehand, in 258 core-hours, which the runs below leave out.", "VASP prints its BRMIX warning once in a charged cell's first, rough run, since that starts from neutral atoms' density. That one is harmless."], "on r²SCAN": ["Left free, it lost some of the symmetry of r²SCAN's structure in the small supercell, but gained only 2 meV by that. The single k-point lacks that symmetry too and is the likely cause, so it was relaxed again with the symmetry held, and that is the structure used."]}, "run_times": ["r²SCAN relaxation in VASP, 13 runs (64 to 216 atoms): 1,517 to 12,811 s each on 32 vCPUs (AMD EPYC, Intel Xeon).", "r²SCAN relaxation in VASP (64 atoms): 254 s on 16 vCPUs (AMD EPYC).", "r²SCAN force constants in VASP, 2 runs (64 atoms): 2,631 to 2,763 s each on 16 vCPUs (AMD EPYC).", "the change in the force constants, and the supercell's stability, 2 runs: 1 to 3 s each on 4 vCPUs (Intel Xeon).", "r²SCAN force constants in VASP, 2 runs (216 atoms): 14,720 to 22,647 s each on 32 vCPUs (AMD EPYC, Intel Xeon).", "the T-matrix, and the Boltzmann equation in phono3py: 357 s on 16 vCPUs (Intel Xeon).", "the scattering's phase shifts, for any resonances: 74 s on 16 vCPUs (Intel Xeon).", "HSE06 relaxation in VASP, 2 runs (64 atoms): 2,193 to 4,087 s each on 32 vCPUs (Intel Xeon).", "HSE06 single point, with the orbitals' phases, in VASP (64 atoms): 2,893 s on 32 vCPUs (Intel Xeon).", "force constants in VASP, with no result: 15,061 s on 32 vCPUs (Intel Xeon).", "PBEsol relaxation in VASP, 2 runs (64 atoms): 526 to 559 s each on 16 vCPUs (AMD EPYC)."]}